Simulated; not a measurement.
{"formula": "C44H26", "space_group": "P-1", "property": "refractive index and optical absorption", "method": {"name": "r²SCAN+rVV10 by independent particles, moved to HSE06's gap, without excitons, local fields, phonons or spin–orbit coupling", "program": "dft", "known_error": "In our tests on three crystals of molecules or rare-gas atoms the refractive index was 6 to 9% too high, partly because their relaxed cells are denser than the measured ones."}, "notes": ["Local fields, which are strong in a molecule or a molecular ion, would lower the index most along its bonds, and can halve the birefringence.", "The onsets rest on HSE06's gap, which is too narrow in such crystals, and leave out excitons, which lower a real edge and so take back much of that error, or reverse it. In our two tests, that gap lay 0.3 and 0.4 eV above the measured edge of absorption.", "Coordinates of k are in the reciprocal axes of the conventional cell."], "caution": "The crystal's structure or ground state is in some doubt; see the notes after the results.", "values": {"refractive_index_at_long_wavelengths": 2.12, "electronic_permittivity": 4.51, "refractive_index_at_589_nm": 2.43, "refractive_index_at_589_nm_by_polarisation": {"at 28° from a": 1.69, "at 28° from b": 2.32, "at 50° from c": 3.08}, "birefringence_at_long_wavelengths": 0.851, "birefringence_at_589_nm": 1.384, "abbe_number": null, "onset_of_direct_absorption_at_1_per_μm_eV": 2.46, "onset_above_band_gap_eV": 0.02, "onset_of_direct_absorption_at_10_per_μm_eV": 2.57, "direct_absorption_at_589_nm_per_μm": 0, "efficiency_of_an_ideal_solar_cell_0.5_μm_thick_by_direct_absorption_percent": 13.1}, "structure": {"cell": {"a": 7.841, "b": 8.61, "c": 10.649, "alpha": 99.08, "beta": 90.6, "gamma": 113.99}, "sites": [["C", "2i", 0.0138, 0.1384, 0.3349], ["C", "2i", 0.0128, 0.4886, 0.7931], ["C", "2i", 0.0359, 0.4139, 0.2852], ["C", "2i", 0.0436, 0.7702, 0.7455], ["C", "2i", 0.067, 0.6952, 0.2398], ["C", "2i", 0.1336, 0.2227, 0.4411], ["C", "2i", 0.1397, 0.5761, 0.9001], ["C", "2i", 0.1626, 0.5015, 0.3951], ["C", "2i", 0.1713, 0.8536, 0.8546], ["C", "2i", 0.189, 0.7791, 0.3448], ["C", "2i", 0.2098, 0.4062, 0.4763], ["C", "2i", 0.2159, 0.7544, 0.9302], ["C", "2i", 0.2405, 0.6853, 0.426], ["C", "2i", 0.2478, 0.1199, 0.0165], ["C", "2i", 0.2623, 0.0431, 0.8935], ["C", "2i", 0.3296, 0.4946, 0.5866], ["C", "2i", 0.3381, 0.2967, 0.0572], ["C", "2i", 0.3612, 0.7676, 0.537], ["C", "2i", 0.3746, 0.1511, 0.8141], ["C", "2i", 0.4043, 0.6734, 0.6166], ["C", "2i", 0.4514, 0.4057, 0.9782], ["C", "2i", 0.469, 0.3275, 0.8561], ["H", "2i", 0.0263, 0.766, 0.1784], ["H", "2i", 0.0407, 1.0012, 0.6897], ["H", "2i", 0.174, 0.1506, 0.5015], ["H", "2i", 0.1618, 0.0395, 0.0805], ["H", "2i", 0.1773, 0.5021, 0.9595], ["H", "2i", 0.2478, 0.9191, 0.3694], ["H", "2i", 0.3161, 0.8197, 1.0129], ["H", "2i", 0.3183, 0.3489, 0.1525], ["H", "2i", 0.3628, 0.4206, 0.6487], ["H", "2i", 0.393, 0.0957, 0.7192], ["H", "2i", 0.4174, 0.9073, 0.5616], ["H", "2i", 0.4397, 0.5964, 0.2076], ["H", "2i", 0.4952, 0.74, 0.7033]], "relaxed_in": "r²SCAN+rVV10", "starting_structure": "a measured one from the Crystallography Open Database"}, "ground_state": {"method": "r²SCAN+rVV10", "program": "dft", "energy_above_hull_meV_per_atom": 141, "magnetic_order": "none"}, "notes_on_the_results": {"notes": ["Every transition is moved up by 0.49 eV, which makes the least direct gap 2.46 eV, as in HSE06. The band gap in HSE06 is 2.43 eV, and without phonons nothing is absorbed between the two.", "The transition across r²SCAN+rVV10's least direct gap, at the zone-boundary point k = (0.5, 0, −0.5), is allowed: its Kane energy 2|p|²/m is 2.19 eV, as a mean over polarisations.", "Some polarisation reaches 1 per μm at 2.46 eV, and at 2.93 eV all of them do, a spread of 0.47 eV. The first polarisation lies at 47° from c and the last at 33° from a, 89° apart.", "Up to 9 eV, the mean ε₂, smoothed by 0.1 eV, has peaks of 5.6 at 2.7 eV, 3.9 at 3.6 eV, 4.2 at 4.7 eV and 3.7 at 6.5 eV.", "The mean index rises by 0.7763 from 656 to 486 nm, for an Abbe number of 1.8, which doesn't count, since the crystal absorbs at or near those wavelengths.", "Sunlight (AM1.5G) offers 7.0 mA/cm² above the band gap of 2.43 eV, of which a film 500 nm thick on a mirror, with no reflection at its front, absorbs 6.7. With only the radiative loss of a perfect absorber with that gap, a film's efficiency would be 13.1%.", "The remaining notes are on the crystal's structure and ground state.", "In our tests on crystals of molecules, so narrow a gap in r²SCAN+rVV10 was typically 25 to 40% narrower than HSE06's, which may itself be too narrow."]}, "run_times": {"this_property": ["HSE06 single point with band energies (70 atoms, 18 k-points, bands at 8 k-points): 21 s on 32 vCPUs (AMD EPYC).", "r²SCAN+rVV10 single point with independent-particle optics (70 atoms, 40 k-points, 263 bands, k·p interpolation between the k-points): 1.7 min on 16 vCPUs (Intel Xeon).", "r²SCAN+rVV10 single point with independent-particle optics (70 atoms, 40 k-points, 1 k-point for the optics, 89 empty bands): 58 s on 16 vCPUs (Intel Xeon).", "Together these used 54 vCPU-minutes."]}}